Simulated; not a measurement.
{"formula": "CsCdTiCl6", "space_group": "C2", "property": "electric field gradients and quadrupole couplings", "method": {"name": "r²SCAN+U+rVV10 (U = 1.4 eV on Ti)", "program": "dft", "known_error": "In our tests on 74 crystals, none a known magnet or with a U, 83 quadrupole couplings lay typically 10% from the measured ones, but small ones can be far off, and in four salts with nearly degenerate d orbitals Fe's Mössbauer splittings were mostly 1.6 to 3 times too large."}, "notes": ["The gradients are for atoms at rest. Vzz is the tensor's principal value of largest size. A coupling is the size of eQVzz/h, for the isotope's tabulated quadrupole moment Q (Stone, IAEA, INDC(NDS)-0833, 2021). A site's number counts its element's sites in the structure's order.", "The gradients are those of the magnetic state, whose order, uneven filling of the orbitals or slight distortion can give a site a gradient or an asymmetry that the structure's symmetry forbids. Where it makes a site's atoms differ, the largest is given. An NQR line leaves out the hyperfine field of that order, which would split it.", "The remaining notes are on the crystal's structure and ground state.", "In our tests on five chlorides and bromides, the gap in r²SCAN with a U was up to 1.5 eV too narrow.", "r²SCAN+U+rVV10 can choose the wrong magnetic order, or give one to a crystal that really has none.", "A U can give moments to a compound with one d electron that really has none, as it does the metal SrVO₃, and VO₂, whose ions really pair.", "With a U, an order of the d orbitals can distort a crystal far more than it really does."], "caution": "The crystal's structure or ground state is in some doubt; see the notes after the results.", "values": {"sites": {"Cs": {"Vzz_1e21_V_per_m2": -6.33, "asymmetry": 0.02, "isotope": "133Cs", "quadrupole_coupling_size_MHz": 0.525, "highest_NQR_line_MHz": 0.113}, "Cd": {"Vzz_1e21_V_per_m2": 1.58, "asymmetry": 0.64}, "Ti": {"Vzz_1e21_V_per_m2": 9.02, "asymmetry": 0.26, "isotope": "49Ti", "quadrupole_coupling_size_MHz": 53.9, "highest_NQR_line_MHz": 11.5}, "Cl1": {"Vzz_1e21_V_per_m2": -7.4, "asymmetry": 0.66, "Vzz_axis": "at 89° to its shortest bond (to Ti)", "isotope": "35Cl", "quadrupole_coupling_size_MHz": 14.6, "highest_NQR_line_MHz": 7.82}, "Cl2": {"Vzz_1e21_V_per_m2": -6.41, "asymmetry": 0.77, "Vzz_axis": "at 87° to its shortest bond (to Ti)", "isotope": "35Cl", "quadrupole_coupling_size_MHz": 12.7, "highest_NQR_line_MHz": 6.93}, "Cl3": {"Vzz_1e21_V_per_m2": -7.4, "asymmetry": 0.56, "Vzz_axis": "at 90° to its shortest bond (to Ti)", "isotope": "35Cl", "quadrupole_coupling_size_MHz": 14.6, "highest_NQR_line_MHz": 7.68}}}, "structure": {"cell": {"a": 6.637, "b": 11.388, "c": 7.641, "beta": 90.55}, "sites": [["Cs", "2a", 0, 0, 0], ["Cd", "2b", 0, 0.3288, 0.5], ["Ti", "2b", 0, 0.6671, 0.5], ["Cl", "4c", 0.1323, 0.5092, 0.684], ["Cl", "4c", 0.1704, 0.81, 0.6857], ["Cl", "4c", 0.2052, 0.1819, 0.6922]], "relaxed_in": "r²SCAN+U+rVV10 (U = 1.4 eV on Ti)", "starting_structure": "a calculated one from the Alexandria database"}, "ground_state": {"method": "r²SCAN+U+rVV10", "program": "dft", "energy_above_hull_meV_per_atom": 47, "magnetic_order": "antiferromagnetic", "kind_of_order_is_decided_in_this_method": false}, "notes_on_the_results": {"notes": ["By Löwdin's projections, Cl1's p orbital along the axis of Vzz holds 1.93 electrons, and the two across it 1.81 each on average; Cl2's p orbital along the axis of Vzz holds 1.91 electrons, and the two across it 1.81 each on average; Cl3's p orbital along the axis of Vzz holds 1.93 electrons, and the two across it 1.81 each on average. These counts move charge from anions to cations, so they compare only between sites with like neighbours, and to about 0.03 electron. In our tests an imbalance of under 0.2 electron followed the gradient poorly.", "The remaining notes are on the crystal's structure and ground state.", "The crystal's relaxation began in space group P312 with 9 atoms in the primitive cell, and didn't keep that symmetry.", "The magnetic order is undecided, since the lowest states are too close to rank with confidence.", "The gap depends on the order: in r²SCAN+U+rVV10 and on the same k-points, another state, with a net moment of 1.0 μB per formula unit, has a gap that is 0.12 eV narrower.", "The electrons with a U may settle in several states, and this is the lowest that a search found in this cell."]}, "run_times": {"this_property": ["r²SCAN+U+rVV10 single point with electric field gradients (18 atoms, 72 k-points, spin-polarised): 1.7 min on 16 vCPUs (Intel Xeon).", "r²SCAN+U+rVV10 single point (18 atoms, 72 k-points, spin-polarised): 2.0 min on 16 vCPUs (Intel Xeon).", "Together these used 58 vCPU-minutes."]}}